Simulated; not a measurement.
{"film": "amorphous Si₄O₅N₂", "gas": "H₂O", "method": "Plane-wave PAW DFT in VASP 6.6.1, at Γ, in fixed periodic cells with one neutral molecule or atom of the gas. The learned potential PET-MAD-S 1.6, with D3, proposed the sites and paths, and chose the optimiser's steps. Any structure here was then relaxed on r²SCAN+rVV10's own forces, with a cutoff of 400 eV and VASP's standard PAW datasets for most non-metals. Those settings also gave the vibrations, and leave multiple bonds such as N₂'s about 1% too long. Energies are single points at those structures, with more accurate datasets and a cutoff of 600 eV, in r²SCAN+rVV10, rev-vdW-DF2, PBE0-D3(BJ) and r²SCAN. The last lacks long-range dispersion, and any of them may prefer another site or path than the first's. Spin is assumed to be absent. Energies have no zero-point or thermal term, unless they say so.", "cells": "The film is modelled by 6 periodic cells, with no surface, which were chosen from 32 for a low energy, a wide gap and few dangling bonds. First learned NEP potentials quenched them from the melt at a median of about 4 K/ps and a chosen density, with springs against gas molecules, and the learned PET-MAD-S 1.6 annealed those. r²SCAN, in an earlier build of our DFT code, then aged each by keeping whichever of over 100 local disturbances lowered it, and r²SCAN+rVV10 relaxed it to zero stress. This case tried 5 of them, with their atoms relaxed again in VASP.", "check_against_measurements": "This case has no verdict of its own. r²SCAN+rVV10's medians, with zero-point energy, were compared with measurements by marks that were set beforehand. For He, Ne, H₂, O₂, Ar and N₂ in plain, melt-quenched amorphous SiO₂ they're 0.07 eV from silica glass's heats of solution on average, and five bind too strongly. That passes the mark of 0.1 eV, but is 64% of their mean size, so it shows little more than that they're small. SiO₂ of ordinary density that was built by bond switching does the same.", "known_errors": "These are in r²SCAN+rVV10, with percentages of the values' mean size. A case's cells scatter by 0.12 eV (33%) on average, as a standard deviation, so a median of five is itself rough. In cells of 22 films, nearly all of light elements, eight k-points, relaxing at the final settings, or single points in a second code (our DFT code) each moved the value by at most 0.006 eV (under 2%) on average, as did eight copies of the cell with one molecule, in the learned potential. A harder search from another seed found a site more than 0.05 eV lower in 1 of 30 cells, by 0.38 eV (57% of that one).", "film_alone": {"atoms_in_a_cell": {"N": 20, "O": 50, "Si": 40}, "density_g_per_cm3": 2.5, "median_gap_at_Γ_eV": {"r²SCAN+rVV10": 4.25, "rev-vdW-DF2": 3.69, "PBE0-D3(BJ)": 6.07, "r²SCAN": 4.33}}, "definitions": "A cell's energy of solution is that of moving one molecule or atom from the vacuum to the lowest site found in that cell, and is negative where it binds. The gas has to stay whole, with no new covalent bond, though it may bind to a metal's ion, and H₂O, NH₃, HF and H₂ to any cation. The potential relaxed it from dozens of starts in each cell, and r²SCAN+rVV10 from the lowest few of those. A real film also has rare sites that cells so small lack, which could hold the first of a gas more tightly. The gas's vibrations are harmonic, with the film held. One whose force constant is negative or under 0.05 eV/Å² is listed as soft, and is raised to that wherever it's used. The film's strain energy is that of its atoms as they stand, with the gas taken away, minus the relaxed film's. Two of the film's atoms count as bonded up to 0.33 Å beyond their covalent radii's sum, but not a metal to a metal, Si or Ge, nor two cations that only share an edge. A bond is listed as broken or made only if their distance also changes by more than 0.5 Å.", "cells_with_a_value": 5, "doubts": ["Some of these results are doubtful; see the notes after them."], "free_gas_in_r²SCAN+rVV10": {"bonds_Å": [0.964, 0.965], "wavenumbers_per_cm": [1610, 3790, 3910]}, "median_energy_of_solution_eV": {"r²SCAN+rVV10": -0.7, "rev-vdW-DF2": -0.58, "PBE0-D3(BJ)": -0.59, "r²SCAN": -0.48}, "methods_with_dispersion_agree": {"on_the_sign": true, "spread_eV": 0.12, "as_a_percent_of_r²SCAN+rVV10's": 17}, "r²SCAN+rVV10's_median_with_the_gas's_zero-point_energy_eV": -0.6, "by_cell": {"cell 1": {"energy_above_the_free_gas_eV": {"r²SCAN+rVV10": -0.63, "rev-vdW-DF2": -0.58, "PBE0-D3(BJ)": -0.58, "r²SCAN": -0.43}, "r²SCAN+rVV10": {"zero-point_energy_above_the_free_gas's_eV": 0.13, "gas's_wavenumbers_per_cm": [190, 270, 290, 390, 600, 830, 1590, 3440, 3770], "gas's_bonds_Å": [0.969, 0.984], "nearest_contacts_Å": "H···O 1.82, O···Si 2.04, H···N 2.37, H···O 2.42, O···O 2.57, H···Si 2.91", "gas's_Bader_charge": 0.01, "from_its_centre_to_the_untouched_film's_nearest_atom_Å": 2.3, "film's_largest_move_Å": "Si 0.21", "film's_strain_energy_eV": 0.63, "film's_bonds_changed": "none", "gas's_atoms_from_its_centre_Å": "O 0.01 0.02 0.06; H 0.03 -0.91 -0.26; H -0.19 0.60 -0.69", "film's_atoms_within_4_Å_of_that_centre": "Si 1.63 0.64 1.13; O 2.26 -0.85 0.67; N 1.42 2.13 0.16; O 0.76 0.34 2.50; O 0.04 -2.64 -0.81; Si 0.56 3.59 0.52; Si 2.59 2.41 -1.11; Si 1.51 -3.38 -0.66; Si 0.98 -0.88 3.55; Si -1.39 -3.24 -1.40; N -0.81 3.41 1.53; O -2.54 0.97 -2.77; Si 2.89 -2.10 1.55; O -2.59 -2.92 -0.33; N 3.19 1.29 1.90; O 2.61 -2.55 -1.48; O -0.33 -0.09 -3.98; O -0.22 -1.98 3.47"}}, "cell 2": {"energy_above_the_free_gas_eV": {"r²SCAN+rVV10": -0.7, "rev-vdW-DF2": -0.56, "PBE0-D3(BJ)": -0.59, "r²SCAN": -0.48}, "r²SCAN+rVV10": {"zero-point_energy_above_the_free_gas's_eV": 0.1, "gas's_wavenumbers_per_cm": [150, 170, 200, 320, 460, 540, 1590, 3690, 3810], "gas's_bonds_Å": [0.969, 0.971], "nearest_contacts_Å": "H···O 2.11, H···O 2.36, H···O 2.51, O···Si 2.54, H···O 2.71, H···O 2.75", "gas's_Bader_charge": 0.02, "from_its_centre_to_the_untouched_film's_nearest_atom_Å": 2.66, "film's_largest_move_Å": "Si 0.10", "film's_strain_energy_eV": 0.16, "film's_bonds_changed": "none", "gas's_atoms_from_its_centre_Å": "O 0.05 -0.03 0.03; H -0.79 0.13 0.47; H -0.06 0.27 -0.89", "film's_atoms_within_4_Å_of_that_centre": "Si 0.53 -2.47 -0.46; O 0.64 -1.74 -1.92; O -1.03 -2.56 -0.08; O -0.29 -1.05 2.62; N 1.66 -2.19 0.82; Si 1.27 -1.41 2.27; O -0.18 1.31 -2.72; O 2.09 -0.01 2.33; O -1.09 2.85 -0.84; O -2.48 0.93 -1.91; O 2.16 1.87 -1.76; Si -1.50 2.16 -2.28; O 3.42 1.33 0.44; Si 1.30 1.75 -3.10; O -1.81 0.81 3.32; Si 2.86 2.57 -0.48; Si 3.27 1.03 2.01; N 1.64 3.61 0.22"}}, "cell 3": {"energy_above_the_free_gas_eV": {"r²SCAN+rVV10": -0.58, "rev-vdW-DF2": -0.51, "PBE0-D3(BJ)": -0.52, "r²SCAN": -0.39}, "r²SCAN+rVV10": {"zero-point_energy_above_the_free_gas's_eV": 0.09, "gas's_wavenumbers_per_cm": [90, 110, 140, 310, 430, 510, 1640, 3690, 3770], "gas's_bonds_Å": [0.97, 0.972], "nearest_contacts_Å": "H···O 2.04, H···O 2.05, H···O 2.80, H···Si 2.81, O···O 2.95, H···Si 3.00", "gas's_Bader_charge": -0.01, "from_its_centre_to_the_untouched_film's_nearest_atom_Å": 2.82, "film's_largest_move_Å": "O 0.06", "film's_strain_energy_eV": 0.03, "film's_bonds_changed": "none", "gas's_atoms_from_its_centre_Å": "O -0.05 -0.03 0.03; H 0.07 0.87 -0.34; H 0.80 -0.46 -0.13", "film's_atoms_within_4_Å_of_that_centre": "O 0.35 2.77 0.31; O 2.13 -1.43 -1.34; O -2.88 0.38 0.76; O 0.70 1.38 2.78; Si -0.02 2.56 1.91; O -0.03 0.82 -3.13; O -1.60 2.34 2.04; Si -2.58 1.07 2.20; Si 1.24 -2.38 -2.39; O 3.02 1.28 1.59; N -0.15 -1.84 -3.27; O -1.94 0.07 3.31; Si -1.15 1.98 -3.26; N 0.78 -3.66 -1.39"}}, "cell 4": {"energy_above_the_free_gas_eV": {"r²SCAN+rVV10": -0.81, "rev-vdW-DF2": -0.75, "PBE0-D3(BJ)": -0.67, "r²SCAN": -0.57}, "r²SCAN+rVV10": {"zero-point_energy_above_the_free_gas's_eV": 0.13, "gas's_wavenumbers_per_cm": [190, 280, 300, 440, 620, 810, 1590, 3570, 3680], "gas's_bonds_Å": [0.976, 0.978], "nearest_contacts_Å": "H···O 2.05, O···Si 2.08, H···O 2.22, H···O 2.32, O···O 2.52, H···O 2.59", "gas's_Bader_charge": 0.01, "from_its_centre_to_the_untouched_film's_nearest_atom_Å": 2.26, "film's_largest_move_Å": "Si 0.27", "film's_strain_energy_eV": 0.72, "film's_bonds_changed": "none", "gas's_atoms_from_its_centre_Å": "O 0.02 -0.01 0.06; H -0.90 -0.16 -0.25; H 0.58 0.27 -0.69", "film's_atoms_within_4_Å_of_that_centre": "Si 1.04 -1.51 1.08; O 2.29 -0.64 0.38; O -0.19 -2.47 0.50; O 0.66 -0.97 2.55; O -1.74 -0.13 2.20; O -2.92 -0.45 -0.10; O 1.01 2.34 -1.65; Si -0.39 0.12 3.02; O 0.31 1.56 2.89; O 1.72 -1.05 -2.63; Si 0.17 3.27 -0.63; O 0.57 3.19 0.95; N -1.45 2.99 -1.05; Si -3.04 -0.83 1.53; O -2.45 2.17 1.43; Si -1.55 -3.30 0.69; N 2.31 -2.70 1.59; Si 3.44 -1.81 0.69"}}, "cell 5": {"energy_above_the_free_gas_eV": {"r²SCAN+rVV10": -1.16, "rev-vdW-DF2": -1.0, "PBE0-D3(BJ)": -1.08, "r²SCAN": -0.93}, "r²SCAN+rVV10": {"zero-point_energy_above_the_free_gas's_eV": 0.1, "gas's_wavenumbers_per_cm": [260, 310, 650, 730, 1030, 1080, 1600, 1970, 3250], "gas's_bonds_Å": [0.995, 1.068], "nearest_contacts_Å": "H···O 1.34, O···Si 1.74, H···O 1.80, H···N 2.58, H···Si 2.67, O···N 2.68", "gas's_Bader_charge": -0.05, "from_its_centre_to_the_untouched_film's_nearest_atom_Å": 2.36, "film's_largest_move_Å": "Si 0.97", "film's_strain_energy_eV": 1.93, "film's_bonds_changed": {"broken": {"Si–O": 1}, "made": {"Si–O": 1}}, "gas's_atoms_from_its_centre_Å": "O 0.02 -0.01 0.06; H 0.59 0.04 -0.85; H -0.95 0.15 -0.10", "film's_atoms_within_4_Å_of_that_centre": "Si 0.50 0.43 1.67; O 1.17 0.16 -2.05; N -0.71 1.58 2.04; N 0.32 -1.07 2.50; O -2.71 0.47 0.04; O -0.41 2.80 -0.42; N 2.09 1.11 1.68; Si -0.41 3.06 1.20; O -0.81 1.78 -2.78; Si 0.70 1.30 -3.19; N -2.52 -1.70 1.77; Si -1.31 -1.40 3.03; O 2.73 -1.44 1.85; Si -3.47 -0.44 1.18; Si -1.30 2.98 -1.76; Si 1.53 -2.32 2.52; Si 1.70 -0.96 -3.22; O 1.16 3.53 1.35; O 1.07 -2.42 -2.94"}}}, "notes_on_the_results": {"doubts": ["The gas broke up or bonded to the film in r²SCAN+rVV10's runs at 1 of 16 sites. Those runs are left out. Many starts force it into tight places, so that share isn't a likelihood. Such a reaction could hold it more tightly, or carry it through in another form."]}, "run_times": ["r²SCAN+rVV10 relaxation and vibrations of the free gas, in VASP (3 atoms): 507 s on 16 vCPUs (Intel Xeon).", "single points in r²SCAN+rVV10, then rev-vdW-DF2, then r²SCAN, then PBE0-D3(BJ), in VASP, 16 runs (3 to 113 atoms): 158 to 2,074 s each on 16 vCPUs (AMD EPYC, Intel Xeon).", "r²SCAN+rVV10 relaxation of the film alone, in VASP, 9 runs (110 atoms): 214 to 650 s each on 16 vCPUs (AMD EPYC, Intel Xeon).", "the search for sites and paths with the learned potential PET-MAD-S 1.6, 5 runs (113 atoms): 5,106 to 10,612 s each on 16 vCPUs (AMD EPYC).", "r²SCAN+rVV10 relaxation of the gas at a site, in VASP, 16 runs (113 atoms): 152 to 556 s each on 16 vCPUs (AMD EPYC, Intel Xeon).", "r²SCAN+rVV10 search for the saddle at a top, in VASP, 37 runs (113 atoms): 327 to 4,231 s each on 16 vCPUs (AMD EPYC, Intel Xeon).", "r²SCAN+rVV10 relaxations from both sides of the highest top, in VASP, 7 runs (113 atoms): 995 to 2,294 s each on 16 vCPUs (AMD EPYC, Intel Xeon).", "single points in r²SCAN+rVV10, in VASP, 10 runs (110 atoms): 126 to 300 s each on 16 vCPUs (AMD EPYC, Intel Xeon).", "r²SCAN+rVV10 vibrations of the gas in the held film, in VASP, 10 runs (113 atoms): 835 to 1,847 s each on 16 vCPUs (AMD EPYC, Intel Xeon)."]}